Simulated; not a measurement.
{"material": "amorphous In₅₃Ga₄₇ oxide", "family": "amorphous oxide semiconductors", "design": {"base": "Ga", "second": "In", "second_percent": 53, "third": null, "third_percent": 0, "fourth": null, "fourth_percent": 0}, "nominal_atomic_percent": {"Ga": 18.8, "In": 21.2, "O": 60.0}, "method": "One cell of this glass, which learned potentials quenched from the melt and DFT then relaxed. One cell's values scatter about the glass's. Springs kept the hot anions from pairing. So fast a quench leaves more disorder than a real glass has, and the composition may really crystallise or unmix. VASP then calculated the cells in r²SCAN+rVV10 at one k-point, without spin. A cell counts as relaxed if no force is over 0.15 eV/Å. A learned potential proposes how the ions follow a strain or a field, and directions in which it slides are pinned. That can leave one cell's modulus a fifth too high. The moduli are Voigt's averages, an upper bound. Neighbours are counted within 1.32 times the cation's usual distance to its three nearest anions, and their means are over the cations. The mean bond length averages each kind of bond's median. The formation energy is from the elements' crystals and molecules, whose runs had their own cutoff and k-meshes, with no correction. The electrons' responses are plain r²SCAN's. ε∞ is from our DFT code, by perturbation theory on a 3×3×3 mesh, with the cells as VASP had relaxed them. The ions' part of κ is VASP's, with Born charges from a finite field at one k-point. The spectrum is VASP's, of independent electrons on a 3×3×3 mesh, with the empty bands raised by HSE06's shift. Tauc's line is fitted where α is 30,000 to 200,000 per cm, and no gap is given where it ends well below the cells' lowest transitions. The index is at 633 nm, from our DFT code's ε∞, with that spectrum's dispersion.", "check_against_measurements": {"summary": "Against measurements on dense films and bulk glasses of oxides and oxynitrides, this method's mean error, and its root-mean-square error in a change, were: density 1% low and 5% (45 cases); Young's modulus 18% low and 21% (29 cases); index 1% high and 3% (34 cases); dielectric constant κ 3% low and 37% (76 cases); Tauc gap 13% low and 23% (31 cases, and 1 with no value). Over amorphous materials of all sorts, they were 1% high and 2% for 50 bond lengths, and 1% high and 13% for 53 coordination numbers. No formation energy or thermal conductivity was compared. Those cases had ε∞ from VASP's finite field at one k-point, so the index and κ with our DFT code's ε∞ haven't been compared with measurements.", "properties": {"density": {"bar": "met", "least_change_taken_as_resolved": "12%"}, "Young's modulus": {"bar": "missed, with an error in a change of 21% (23% among films), against a bar of 11% and 64% for predicting no change", "least_change_taken_as_resolved": "26%"}, "refractive index": {"bar": "missed, with an error in a change of 4.1% among films, against a bar of 3.5% and 19% for predicting no change", "least_change_taken_as_resolved": "7%"}, "dielectric constant κ": {"bar": "missed, with an error in a change of 37% (45% among films), against a bar of 15% and 90% for predicting no change", "least_change_taken_as_resolved": "57%"}, "mean bond length": {"bar": "missed, with an error in a change of 2.7% among films, against a bar of 2% and 22% for predicting no change", "least_change_taken_as_resolved": "4%"}, "mean coordination number": {"bar": "missed, with an error in a change of 13% (15% among films), against a bar of 10% and 69% for predicting no change", "least_change_taken_as_resolved": "17%"}}}, "atoms_in_the_cell": {"Ga": 18, "In": 22, "O": 60}, "density_g_per_cm3": 6.291, "youngs_modulus_gpa": 123.43, "mean_coordination": 5.2, "mean_bond_length_angstrom": 2.058, "formation_energy_ev_per_atom": -1.893, "static_dielectric_constant": 13.412, "refractive_index": 2.082, "bulk_modulus_gpa": 112.339, "shear_modulus_gpa": 46.865, "electronic_dielectric_constant": 4.137, "hse06_gap_between_levels_at_gamma_ev": 2.585, "failures": [], "structure_from_the_learned_potential": {"cubic_cell_side_angstrom": 10.794, "positions_angstrom": {"Ga": [[1.324, 1.489, 7.789], [10.347, 7.476, 10.241], [6.923, 1.874, 10.186], [9.971, 2.1, 10.098], [2.718, 6.764, 3.654], [10.591, 7.676, 4.025], [5.015, 5.207, 10.535], [7.472, 9.516, 1.195], [8.369, 9.824, 9.223], [3.608, 0.399, 5.877], [6.086, 4.643, 2.761], [8.572, 7.447, 7.483], [4.9, 10.554, 10.75], [2.179, 9.245, 9.14], [8.428, 6.501, 2.185], [2.166, 1.616, 0.224], [4.857, 5.942, 5.484], [3.288, 8.328, 6.468]], "In": [[2.348, 7.299, 0.765], [8.261, 2.301, 2.53], [1.377, 4.745, 5.364], [9.285, 2.045, 6.492], [2.852, 5.953, 8.533], [5.585, 8.238, 3.337], [6.426, 4.714, 7.868], [8.302, 5.033, 10.434], [5.467, 7.946, 9.061], [4.214, 2.338, 8.163], [2.332, 9.716, 3.378], [8.361, 10.486, 4.312], [6.184, 2.754, 5.198], [8.56, 5.151, 5.35], [5.158, 1.106, 2.596], [10.628, 10.105, 1.274], [3.111, 3.942, 2.627], [0.426, 4.602, 0.808], [6.354, 10.214, 6.576], [0.63, 1.61, 4.133], [10.507, 5.022, 7.947], [0.196, 9.656, 6.597]], "O": [[2.112, 9.579, 5.504], [4.924, 3.122, 3.367], [1.366, 10.47, 8.148], [3.894, 6.706, 10.231], [7.308, 7.919, 2.081], [7.273, 6.248, 6.694], [3.796, 0.296, 4.04], [1.246, 6.826, 4.777], [0.336, 0.947, 6.071], [6.435, 6.103, 9.678], [3.333, 5.201, 4.47], [4.439, 4.296, 8.994], [4.023, 7.647, 4.893], [2.078, 7.889, 7.854], [5.407, 1.117, 9.484], [5.644, 9.973, 1.787], [9.931, 9.15, 4.874], [9.203, 8.975, 10.783], [6.702, 9.241, 4.754], [1.929, 5.779, 2.136], [9.383, 1.661, 4.184], [7.181, 3.547, 9.492], [1.098, 8.737, 10.602], [1.15, 0.399, 2.584], [7.132, 8.752, 7.979], [3.444, 8.098, 2.455], [6.651, 9.598, 10.298], [8.469, 0.881, 9.782], [2.76, 1.863, 6.625], [9.791, 6.289, 0.905], [8.696, 10.571, 2.142], [7.51, 3.922, 3.857], [2.027, 3.287, 0.963], [4.464, 6.865, 7.327], [5.303, 1.339, 6.501], [4.719, 4.843, 1.459], [1.708, 4.725, 7.41], [9.321, 6.364, 3.748], [7.7, 3.427, 6.6], [8.244, 0.241, 6.447], [0.657, 8.471, 2.531], [10.107, 4.075, 9.766], [3.912, 9.296, 9.807], [0.454, 0.894, 10.79], [9.66, 8.963, 8.097], [5.127, 4.281, 6.283], [9.621, 2.977, 1.085], [9.9, 6.526, 6.536], [6.82, 1.195, 3.891], [10.272, 3.962, 5.983], [9.169, 6.516, 9.09], [1.116, 6.154, 10.088], [6.646, 1.973, 1.197], [4.327, 9.792, 6.951], [2.47, 1.976, 9.236], [7.433, 5.111, 1.518], [1.443, 3.405, 3.8], [3.646, 0.767, 0.97], [10.454, 2.12, 8.266], [5.894, 6.148, 3.89]]}}, "structure_relaxed_by_dft": {"cubic_cell_side_angstrom": 10.776, "positions_angstrom": {"Ga": [[1.316, 1.501, 7.769], [10.327, 7.48, 10.191], [6.898, 1.876, 10.168], [9.95, 2.1, 10.089], [2.726, 6.756, 3.646], [10.582, 7.648, 4.043], [5.01, 5.206, 10.525], [7.477, 9.497, 1.18], [8.355, 9.814, 9.197], [3.582, 0.393, 5.87], [6.074, 4.633, 2.764], [8.546, 7.435, 7.455], [4.898, 10.537, 10.734], [2.17, 9.239, 9.129], [8.426, 6.486, 2.183], [2.164, 1.611, 0.222], [4.871, 5.943, 5.489], [3.271, 8.313, 6.453]], "In": [[2.345, 7.281, 0.756], [8.253, 2.281, 2.53], [1.395, 4.72, 5.356], [9.264, 2.039, 6.477], [2.842, 5.934, 8.523], [5.58, 8.237, 3.332], [6.413, 4.713, 7.855], [8.282, 5.045, 10.408], [5.454, 7.942, 9.039], [4.203, 2.354, 8.13], [2.34, 9.698, 3.359], [8.347, 10.461, 4.313], [6.171, 2.746, 5.191], [8.546, 5.134, 5.334], [5.15, 1.101, 2.594], [10.615, 10.092, 1.276], [3.105, 3.936, 2.619], [0.422, 4.604, 0.808], [6.332, 10.205, 6.57], [0.635, 1.604, 4.132], [10.486, 4.987, 7.929], [0.19, 9.634, 6.596]], "O": [[2.105, 9.583, 5.491], [4.913, 3.11, 3.367], [1.359, 10.463, 8.132], [3.893, 6.706, 10.213], [7.319, 7.917, 2.105], [7.236, 6.238, 6.658], [3.815, 0.27, 4.033], [1.268, 6.815, 4.799], [0.326, 0.934, 6.064], [6.43, 6.108, 9.66], [3.345, 5.189, 4.466], [4.427, 4.295, 8.986], [4.027, 7.657, 4.873], [2.06, 7.872, 7.841], [5.384, 1.121, 9.454], [5.648, 9.952, 1.786], [9.884, 9.107, 4.898], [9.173, 8.969, 0.002], [6.69, 9.218, 4.763], [1.909, 5.77, 2.132], [9.369, 1.648, 4.189], [7.168, 3.549, 9.474], [1.089, 8.729, 10.598], [1.158, 0.407, 2.573], [7.123, 8.729, 7.948], [3.452, 8.082, 2.428], [6.631, 9.582, 10.263], [8.449, 0.883, 9.76], [2.742, 1.888, 6.584], [9.779, 6.289, 0.89], [8.689, 10.577, 2.14], [7.506, 3.906, 3.849], [2.027, 3.292, 0.946], [4.453, 6.845, 7.306], [5.288, 1.336, 6.496], [4.694, 4.863, 1.473], [1.708, 4.698, 7.401], [9.335, 6.315, 3.736], [7.689, 3.427, 6.595], [8.237, 0.223, 6.467], [0.651, 8.463, 2.545], [10.084, 4.077, 9.762], [3.901, 9.283, 9.793], [0.454, 0.878, 10.758], [9.671, 8.931, 8.117], [5.109, 4.256, 6.282], [9.616, 2.96, 1.098], [9.878, 6.508, 6.513], [6.808, 1.181, 3.898], [10.265, 3.945, 5.96], [9.139, 6.501, 9.056], [1.117, 6.144, 10.05], [6.627, 1.974, 1.202], [4.312, 9.772, 6.965], [2.474, 1.977, 9.212], [7.412, 5.104, 1.507], [1.437, 3.399, 3.776], [3.636, 0.758, 0.982], [10.43, 2.146, 8.25], [5.906, 6.145, 3.891]]}}, "run_times": ["r²SCAN response to a field in our DFT code, 3 runs (100 atoms): 27 to 28 s each on one H100."]}